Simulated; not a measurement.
{"formula": "VPS4", "space_group": "C2/m", "property": "infrared spectrum", "method": {"name": "r²SCAN+rVV10, from the harmonic vibrations at Γ and the Born charges, with those charges from Berry phases, and with the electronic permittivity in HSE06", "program": "dft", "known_error": "In our tests of r²SCAN on 200 measured infrared and Raman lines of 41 crystals, half of the frequencies were within 1.6% and nine in ten within 7%, soft ones worst, but no intensity was compared with a measurement; none of those tests was on a magnet."}, "notes": ["In our tests HSE06's electronic permittivity was 5% below the measured one in MnO, and 7 to 25% below PBEsol+U's in four oxides.", "By symmetry, the optical modes are 10Ag + 8Bg, seen in Raman spectra alone; and 6Au + 9Bu, seen in infrared spectra alone.", "Only a few kinds of bond are examined in naming a mode's motion, so it may also stretch others.", "The lines are at their harmonic, transverse frequencies, and a negative one is imaginary. Stability away from Γ wasn't calculated. Intensities are areas, averaged over directions and for a mole of the formula as it's written. A relative one has the largest as 100, and is null where symmetry forbids the line. Brackets give the direction of the field that is absorbed. Only the main shares of the kinetic energy are given.", "The remaining notes are on the crystal's structure and ground state.", "Without a U, the gap in r²SCAN+rVV10 of a compound with moments on an open d shell can be several times too narrow.", "r²SCAN+rVV10 can choose the wrong magnetic order, or give one to a crystal that really has none."], "caution": "Some of these results are doubtful; see the notes after them.", "structure": {"cell": {"a": 10.899, "b": 7.277, "c": 6.225, "beta": 91.45}, "sites": [["V", "4g", 0, 0.247, 0], ["P", "4i", 0.3013, 0, 0.1685], ["S", "4i", 0.1098, 0, 0.1981], ["S", "4i", 0.3671, 0, 0.8604], ["S", "8j", 0.1313, 0.2646, 0.699]], "relaxed_in": "r²SCAN+rVV10", "starting_structure": "a calculated one from the Open Quantum Materials Database"}, "values": {"infrared_active_lines": 15, "strongest_line_cm-1": null, "as_calculated_for_the_unstable_structure": {"strongest_line_cm-1": 97, "its_intensity_km_per_mol": 1292, "total_intensity_km_per_mol": 3571, "highest_polar_longitudinal_frequency_cm-1": 606, "lines": [{"frequency_cm-1": -91, "symmetry": "Bg", "relative_intensity": null, "raman_active": true, "kinetic_energy": "V 71%, S 24%", "motion": "stretches V–S"}, {"frequency_cm-1": 89, "symmetry": "Bg", "relative_intensity": null, "raman_active": true, "kinetic_energy": "S 86%", "motion": "turns PS₄ groups"}, {"frequency_cm-1": 97, "symmetry": "Bu (⊥ b)", "relative_intensity": 100, "raman_active": false, "kinetic_energy": "S 41%, V 39%, P 20%", "motion": "stretches V–S"}, {"frequency_cm-1": 115, "symmetry": "Bg", "relative_intensity": null, "raman_active": true, "kinetic_energy": "S 69%, P 20%", "motion": "shifts PS₄ groups"}, {"frequency_cm-1": 121, "symmetry": "Ag", "relative_intensity": null, "raman_active": true, "kinetic_energy": "S 73%, P 25%", "motion": "shifts PS₄ groups"}, {"frequency_cm-1": 138, "symmetry": "Au (∥ b)", "relative_intensity": 0, "raman_active": false, "kinetic_energy": "S 94%", "motion": "turns PS₄ groups"}, {"frequency_cm-1": 141, "symmetry": "Ag", "relative_intensity": null, "raman_active": true, "kinetic_energy": "V 50%, S 38%"}, {"frequency_cm-1": 144, "symmetry": "Bg", "relative_intensity": null, "raman_active": true, "kinetic_energy": "V 52%, S 48%"}, {"frequency_cm-1": 169, "symmetry": "Ag", "relative_intensity": null, "raman_active": true, "kinetic_energy": "S 78%, P 21%", "motion": "shifts PS₄ groups"}, {"frequency_cm-1": 171, "symmetry": "Bu (⊥ b)", "relative_intensity": 1, "raman_active": false, "kinetic_energy": "S 54%, V 37%"}, {"frequency_cm-1": 204, "symmetry": "Bu (⊥ b)", "relative_intensity": 3, "raman_active": false, "kinetic_energy": "S 91%"}, {"frequency_cm-1": 209, "symmetry": "Bg", "relative_intensity": null, "raman_active": true, "kinetic_energy": "S 52%, V 32%, P 16%"}, {"frequency_cm-1": 211, "symmetry": "Au (∥ b)", "relative_intensity": 7, "raman_active": false, "kinetic_energy": "S 82%, V 15%", "motion": "turns PS₄ groups"}, {"frequency_cm-1": 213, "symmetry": "Ag", "relative_intensity": null, "raman_active": true, "kinetic_energy": "S 91%", "motion": "turns PS₄ groups"}, {"frequency_cm-1": 220, "symmetry": "Au (∥ b)", "relative_intensity": 1, "raman_active": false, "kinetic_energy": "S 62%, P 22%, V 17%"}, {"frequency_cm-1": 248, "symmetry": "Bu (⊥ b)", "relative_intensity": 17, "raman_active": false, "kinetic_energy": "S 73%, V 20%", "motion": "bends PS₄ groups"}, {"frequency_cm-1": 255, "symmetry": "Bg", "relative_intensity": null, "raman_active": true, "kinetic_energy": "S 98%", "motion": "bends PS₄ groups"}, {"frequency_cm-1": 255, "symmetry": "Ag", "relative_intensity": null, "raman_active": true, "kinetic_energy": "S 76%, V 16%", "motion": "bends PS₄ groups"}, {"frequency_cm-1": 260, "symmetry": "Bu (⊥ b)", "relative_intensity": 21, "raman_active": false, "kinetic_energy": "S 81%", "motion": "bends PS₄ groups"}, {"frequency_cm-1": 295, "symmetry": "Ag", "relative_intensity": null, "raman_active": true, "kinetic_energy": "S 77%, V 23%", "motion": "stretches V–S"}, {"frequency_cm-1": 302, "symmetry": "Au (∥ b)", "relative_intensity": 0, "raman_active": false, "kinetic_energy": "S 99%", "motion": "bends PS₄ groups"}, {"frequency_cm-1": 312, "symmetry": "Bu (⊥ b)", "relative_intensity": 2, "raman_active": false, "kinetic_energy": "S 64%, V 30%", "motion": "bends PS₄ groups"}, {"frequency_cm-1": 314, "symmetry": "Bg", "relative_intensity": null, "raman_active": true, "kinetic_energy": "S 85%", "motion": "bends PS₄ groups"}, {"frequency_cm-1": 314, "symmetry": "Au (∥ b)", "relative_intensity": 21, "raman_active": false, "kinetic_energy": "S 61%, V 38%", "motion": "stretches V–S"}, {"frequency_cm-1": 318, "symmetry": "Ag", "relative_intensity": null, "raman_active": true, "kinetic_energy": "S 88%", "motion": "bends PS₄ groups"}, {"frequency_cm-1": 396, "symmetry": "Bu (⊥ b)", "relative_intensity": 14, "raman_active": false, "kinetic_energy": "S 87%", "motion": "stretches P–S"}, {"frequency_cm-1": 404, "symmetry": "Ag", "relative_intensity": null, "raman_active": true, "kinetic_energy": "S 92%", "motion": "stretches P–S"}, {"frequency_cm-1": 489, "symmetry": "Bu (⊥ b)", "relative_intensity": 47, "raman_active": false, "kinetic_energy": "P 47%, S 47%", "motion": "stretches P–S antisymmetrically"}, {"frequency_cm-1": 502, "symmetry": "Ag", "relative_intensity": null, "raman_active": true, "kinetic_energy": "P 53%, S 45%", "motion": "stretches P–S antisymmetrically"}, {"frequency_cm-1": 547, "symmetry": "Bu (⊥ b)", "relative_intensity": 5, "raman_active": false, "kinetic_energy": "P 55%, S 42%", "motion": "stretches P–S antisymmetrically"}, {"frequency_cm-1": 550, "symmetry": "Ag", "relative_intensity": null, "raman_active": true, "kinetic_energy": "P 57%, S 42%", "motion": "stretches P–S antisymmetrically"}, {"frequency_cm-1": 576, "symmetry": "Bg", "relative_intensity": null, "raman_active": true, "kinetic_energy": "P 57%, S 37%", "motion": "stretches P–S antisymmetrically"}, {"frequency_cm-1": 578, "symmetry": "Au (∥ b)", "relative_intensity": 36, "raman_active": false, "kinetic_energy": "P 59%, S 41%", "motion": "stretches P–S antisymmetrically"}]}}, "ground_state": {"method": "r²SCAN+rVV10", "program": "dft", "energy_above_hull_meV_per_atom": 0, "magnetic_order": "antiferromagnetic"}, "notes_on_the_results": {"notes": ["No line or strength counts as a value, since the structure is unstable.", "The Born charges, as means over directions and each element's atoms, are 3.12 for V, 3.22 for P and −1.59 for S. A line's dipole needn't follow from the mean Born charges, since their principal values run from 1.16 to 5.36 for V, from 0.59 to 5.70 for P and from −3.57 to −0.36 for S.", "An imaginary frequency means that in r²SCAN+rVV10 the crystal would distort along that vibration. Moving the atoms along the vibration at 91i cm⁻¹ would lower the space group to P-1."]}, "run_times": {"this_property": ["r²SCAN+rVV10 finite-difference Γ-point phonons with their ground state (24 atoms, 75 k-points, spin-polarised): 42 min on 16 vCPUs (Intel Xeon).", "r²SCAN+rVV10 single point with Berry-phase polarisation, 22 runs (24 atoms, 5×5×5 k-mesh, spin-polarised): 55 s to 2.2 min each on 16 vCPUs, summing to 33 min.", "HSE06 single point (24 atoms, 18 k-points, spin-polarised): 3.8 min on 16 vCPUs (Intel Xeon).", "HSE06 DFPT permittivity and Born charges with their ground state (24 atoms, 18 k-points, further k-points of its own for the field's response, spin-polarised): 15 min on 32 vCPUs (Intel Xeon).", "Together these used 29 vCPU-hours."]}}